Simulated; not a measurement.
{"formula": "SrCa3Ge2", "space_group": "Pmc2_1", "property": "point defect", "of": {"defect": "Ge vacancy", "site": ["Ge", "2a", 0, 0.3563, 0.7557]}, "method": {"name": "r²SCAN supercell at one k-point, searched from several starting structures in PBEsol, corrected for its size, and set against HSE06's band edges", "program": "VASP 6.6.1, with our DFT code for the band edges and the permittivity, and pydefect 0.10.1 for the correction", "known_error": "Seven anion vacancies' levels were 0.6 eV from measured ones on average; formation energies were 0.5 eV off for Schottky and Frenkel pairs, nearly all in halides, and a like calculation of neutral oxygen vacancies was 0.8 eV off."}, "notes": ["Charges from +4 to 0 were calculated, in a supercell of 48 atoms whose images lie 12.0 Å apart. There, at one mean-value k-point, away from Γ, VASP relaxed eleven defect structures with PBEsol, and then, with r²SCAN, the best at each charge that the defect held. A relaxation stops, often at its first step in the second functional, once it is predicted to gain under 4 meV more in the first or 8 meV in the second, and that gain is counted. One that runs out of steps may have up to 50 meV left. The size correction (after Kumagai and Oba) uses a static permittivity of 23 to 26 by axis. Of two sites it is on the one that is lowest at a charge of +4, by 0.15 eV in PBEsol. Its other charges were started only there, and on another site its levels may differ."], "caution": "Some of these results are doubtful; see the notes after them.", "values": {"host_band_gap_eV": 0.82, "stable_charges": [2, 1, 0], "further_charges_may_be_stable": true, "transition_levels": [{"charges": "+2/+1", "above_valence_band_eV": 0.48, "below_conduction_band_eV": 0.33}, {"charges": "+1/0", "above_valence_band_eV": 0.8, "below_conduction_band_eV": 0.01, "kind": "probably a shallow donor"}], "formation_energy_with_fermi_level_at_valence_band_top_eV": {"+4": 0.54, "+3": -0.02, "+2": -0.29, "+1": 0.2, "0": 1.0}, "formation_energy_with_fermi_level_in_mid_gap_eV": 0.53, "growth_for_these_energies": {"favours_the_defect": "most", "chemical_potentials_from_elements_at_0_K_eV": {"Ge": -2.17}, "in_equilibrium_with": ["the phases into which the crystal would decompose, in its place", "elemental Ca", "solid Ca₂Ge from the Materials Project"]}, "opposite_growth": {"chemical_potentials_from_elements_at_0_K_eV": {"Ge": -0.86}, "in_equilibrium_with": ["the phases into which the crystal would decompose, in its place", "solid Ca₂Ge from the Materials Project", "solid CaGe from the Materials Project"], "adds_to_formation_energy_eV": 1.31}, "unpaired_electrons": {"+2": 0, "+1": 1, "0": 2}, "capture_of_a_carrier": {"charge_before": 1, "captures": "hole", "zero_phonon_line_eV": 0.48, "relaxation_energy_eV": 0.16, "mean_phonon_energy_meV": 21, "huang_rhys_factor": 7.8, "classical_barrier_to_nonradiative_capture_eV": 0.16, "emission_peak_if_radiative_eV": 0.32, "emission_width_at_300_K_eV": 0.22}}, "structure": {"cell": {"a": 4.894, "b": 9.051, "c": 7.909}, "sites": [["Sr", "2a", 0, 0.071, 0], ["Ca", "2a", 0, 0.33, 0.3693], ["Ca", "2b", 0.5, 0.1798, 0.6684], ["Ca", "2b", 0.5, 0.4262, 0.0429], ["Ge", "2a", 0, 0.3563, 0.7557], ["Ge", "2b", 0.5, 0.1489, 0.2795]], "relaxed_in": "r²SCAN", "starting_structure": "a calculated one from the Alexandria database"}, "ground_state": {"method": "r²SCAN", "program": "our DFT code", "energy_above_hull_meV_per_atom": 6, "magnetic_order": "none"}, "notes_on_the_results": {"notes": ["Aligned by the mean electrostatic potential, HSE06's valence-band top lies 0.09 eV below r²SCAN's, and its conduction-band bottom 0.04 eV above r²SCAN's, whose gap is 0.69 eV with the supercell's settings. Unless it is said below, a deep level stays put while those edges move, so its depth changes by that edge's shift.", "At a charge of 0 the electron has a wide orbital made of the band's own states, so that electron's energy is counted from the conduction-band bottom, and moves with it from r²SCAN to HSE06.", "At a charge of +2, its 8 nearest Ca (at first 2.98 to 3.56 Å away) move by up to 0.3 Å outwards and 0.1 Å inwards, and its nearest Sr (at first 3.23 Å away) moves about 0.05 Å outwards. At a charge of +1, with one unpaired electron and 55% of the atoms' spin on three Ca and two Sr, its 8 nearest Ca (at first 2.98 to 3.56 Å away) move by up to 0.3 Å outwards and 0.2 Å inwards, and its nearest Sr (at first 3.23 Å away) moves by under 0.05 Å on average. At a charge of 0, with two unpaired electrons and 67% of the atoms' spin on six Ca and one Sr, its 8 nearest Ca (at first 2.98 to 3.56 Å away) move by up to 0.2 Å outwards and 0.3 Å inwards, and its nearest Sr (at first 3.23 Å away) moves about 0.05 Å outwards.", "These energies put the crystal 6 meV per atom above its competing phases of other formulas, which is within the functional's error, so it is taken as level with them, which narrows the chemical potentials' range or fixes them.", "At a charge of +1 the defect can capture a hole from the valence-band top, which frees 0.48 eV. The atoms then move, by 1.9 amu^½ Å in mass-weighted distance, and give 0.16 eV to phonons, so the emission peaks at 0.32 eV. Of that relaxation, 0.06 eV is the correction for the cell's size, mostly for the ions' polarisation beyond it. The motion and its forces are only those within the cell. By the forces that set off that motion, the phonons' mean energy is 21 meV, and so the Huang–Rhys factor is 7.8. That makes the band 0.14 eV wide at half its height in the cold, and 0.22 eV at 300 K. The two states' parabolas cross 0.16 eV up, which is the classical barrier to capture without light. Any error in HSE06's gap passes into these energies. Stiff modes rule the phonons' mean energy, so the Huang–Rhys factor is a lower bound. In our tests in GaN, this method's emission peaks were 0.15 to 0.9 eV too low.", "No run was made at a negative charge, since the search stops where PBEsol shows no level of the defect's own for more electrons, so such a state isn't ruled out.", "With the Fermi level less than 0.14 eV above the valence-band top its energy is below zero, so it would form until it had pushed the Fermi level back.", "The level (+1/0) is probably shallow, since nearly all of its depth is the correction for the cell's size. At a charge of +4 and +3, where it isn't stable, the last carriers may be the band's own, which only so small a cell holds near the defect. Each charge's spin was chosen at a k-point that splits degenerate levels, and in PBEsol unless another came close there, so a higher one may be the true one.", "The remaining notes are on the crystal's structure and ground state.", "At its size, the gap in r²SCAN is typically 20 to 40% too narrow, by our tests, and can be under half the real one."]}, "run_times": {"this_property": ["Our DFT code, r²SCAN single point (12 atoms, 45 k-points): 31 s on 4 vCPUs (Intel Xeon).", "Our DFT code, HSE06 single point with band energies (12 atoms, 54 k-points, bands at 2 k-points): 3.1 min on 16 vCPUs (AMD EPYC).", "Our DFT code, r²SCAN single point with band energies (12 atoms, 72 k-points, bands at 4 k-points): 28 s on 4 vCPUs (Intel Xeon).", "Our DFT code, r²SCAN DFPT Γ-point phonons, permittivity and Born charges with their ground state (12 atoms, 108 k-points, further k-points of its own for the field's response): 2.1 min on 16 vCPUs (AMD EPYC).", "pydefect, finite-size charge corrections, 14 runs: 2 to 3 s each on 4 vCPUs, summing to 33 s.", "Its runs, timed or not, include those on the perfect crystal, and any on an element, but not those behind its hull of competing phases."]}}